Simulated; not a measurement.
{"formula": "Ca2Au15Sn2", "space_group": "R-3m", "property": "Bader charges", "method": {"name": "r²SCAN, with Bader's analysis of the density", "program": "our DFT code", "known_error": "In our tests on over 100 crystals, our DFT code's and VASP's mean charges of an element differed by 0.01 e in the median, and by about 0.3 e at most, in perchlorates, where our DFT code's match a calculation with all the electrons."}, "notes": ["A Bader charge is not an oxidation state: in a salt it's usually smaller, and in an alloy it also counts how the atoms share the space.", "Our own script averages the atoms' charges, and gives any maximum of the density on a bond between two like atoms of a non-metal or metalloid to those atoms.", "Electrons between the atoms, as in an electride, count as an atom's unless the density has a maximum there.", "The values leave out spin–orbit coupling."], "structure": {"cell": {"a": 9.775, "c": 13.93}, "sites": [["Ca", "6c", 0, 0, 0.3561], ["Au", "9d", 0.5, 0, 0.5], ["Au", "18f", 0.3409, 0, 0], ["Au", "18h", 0.1627, 0.8373, 0.5029], ["Sn", "6c", 0, 0, 0.1025]], "relaxed_in": "r²SCAN", "starting_structure": "a calculated one from the Alexandria database"}, "values": {"mean_charges_e": {"Ca": 1.53, "Au": -0.27, "Sn": 0.46}, "mean_basin_volumes_Å3": {"Ca": 14.4, "Au": 20.7, "Sn": 22.7}}, "ground_state": {"method": "r²SCAN", "program": "our DFT code", "energy_above_hull_meV_per_atom": 35, "magnetic_order": "none"}, "run_times": {"this_property": ["Our DFT code, r²SCAN single point with Bader charges (19 atoms, 256 k-points): 31 s on 16 vCPUs (Intel Xeon)."]}}